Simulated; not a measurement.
{"material": "CaIr3Si7", "space_group": "R-3c (167)", "method": "Plane-wave PAW DFT in our DFT code, on a perfect, fully ordered crystal, which may really be disordered, or stable only at another pressure or temperature. The main method, r²SCAN, relaxed it at 0 K within its space group, and searched its primitive cell for a lower electronic or magnetic state. Its Fermi surface is in r²SCAN, PBEsol, LAK (the meta-GGA of Lebeda, Aschebrock and Kümmel), HSE06 and r²SCAN with spin–orbit coupling, all from that structure and any moments, with no further search. Spin–orbit coupling is left out unless it's named. The interpolated bands were cut into sheets at a row of energies, for a thermal mean at 295 K, and Chambers's formula was summed over the electrons' semiclassical orbits on them, without magnetic breakdown. Except in any section on phonons, the scattering isn't calculated. Every state is assumed to have either the same mean free path λ or the same relaxation time, whose size then cancels from the weak-field Hall coefficient. In r²SCAN, PBEsol, LAK, HSE06 and r²SCAN with spin–orbit coupling the sheets are the program's coarser ones, since the run with the usual ones failed. The Hall tensors for assumed scattering in r²SCAN, PBEsol, LAK, HSE06 and r²SCAN with spin–orbit coupling, at 295 K, and any bands' parts of them, come instead from further runs, in which our own code summed the weak-field limit of Chambers's formula over the sheets' triangles, with no orbits. Those sheets were cut at the usual accuracy, though in PBEsol and HSE06 without the program's optional refinement.", "definitions": "The Hall tensor R is that of E = (R B) × J, and is negative for electrons. Its mean is a third of its trace. The Hall density is 1/|eR|, from that mean, and counts the carriers only for a single round pocket. ρλ is the resistivity times an equal path, and its mean is that of the mean conductivity. The Hall mobility is the size of the mean R over the mean resistivity, so in an anisotropic metal it mixes directions. It's left out where the anisotropy is extreme, or puts it above the mobility for every choice of axes. The ballistic conductance is per area of the named plane. x lies along a, y in the plane of a and b, and z at right angles to both.", "tests": "Our tests, as shares of a Hall tensor's largest component (or of 0.5e-10 m³/C, if that is more), for assumed scattering: in the main method, finer meshes and sheets moved about 4,000 metals' tensors at 0 K by a median 0.3%, about one in 100 by over 10%, and the worst by 56%. Our own sum over the triangles stands in for the orbits where the usual sheets failed, where ρλ differs over tenfold between directions, or where the tensors at 0 and 295 K lie very far apart. In PBEsol, VASP with BoltzTraP2 repeated 131 cells of up to 8 atoms within a median 2.5% for equal paths and 5% for equal times, though a tenth were over about 20% off, and the worst 73%. The finer settings moved the mean transverse magnetoresistance at 100 T nm by a median 0.3% of itself and up to 20%, where it's over 0.001%. HSE06's k-mesh is twice as coarse as the others', and neither it nor the phonons' meshes were tested.", "lab_check": "Our Hall coefficients missed their lab check, which was fixed beforehand for equal paths. In 15 nonmagnetic compounds at room temperature, two of them silicides and none an aluminide, the main method's differed from the measured ones by a median 59%, with one sign wrong, and 5 of 14 elements' signs were wrong too. For equal times the compounds' differed by 57%, with no sign wrong. With the phonons' own scattering they differed by 39%, with no sign wrong, in the 14 that gave a value. Most of the measurements are of films or were read off figures, and three doubtful ones were left out. Other studies of three of our worst misses, which we looked for only afterwards, differ from those used by up to tenfold and lie nearer to ours, so these figures may overstate our errors up to twofold.", "series": ["Crystals in R-3c with 6 Ir, 2+12 Si and 2 X in the primitive cell: Hall coefficients"], "doubts": ["Some of these results are doubtful; see the notes after them."], "with_the_phonons'_scattering": "Its phonons weren't calculated, so its stability is unchecked too.", "Hall_coefficient_at_295_K_for_assumed_scattering_1e-10_m3_C": {"r²SCAN": {"equal_mean_free_paths": {"field along a": 3.03, "field along c": 7.37, "mean": 4.48}, "equal_relaxation_times": {"field along a": 4.62, "field along c": 8.09, "mean": 5.78}}, "PBEsol": {"equal_mean_free_paths": {"field along a": 2.95, "field along c": 7.59, "mean": 4.5}, "equal_relaxation_times": {"field along a": 4.08, "field along c": 8.15, "mean": 5.44}}, "LAK": {"equal_mean_free_paths": {"field along a": 2.99, "field along c": 7.43, "mean": 4.47}, "equal_relaxation_times": {"field along a": 4.58, "field along c": 8.17, "mean": 5.77}}, "HSE06": {"equal_mean_free_paths": {"field along a": 3.34, "field along c": 7.63, "mean": 4.77}, "equal_relaxation_times": {"field along a": 5.34, "field along c": 8.23, "mean": 6.3}}, "r²SCAN with spin–orbit coupling": {"equal_mean_free_paths": {"field along a": 2.33, "field along c": 6.49, "mean": 3.71}, "equal_relaxation_times": {"field along a": 5.27, "field along c": 7.62, "mean": 6.06}}}, "its_mean_for_equal_paths": {"sign": "All 5 methods with a value have it positive, though they share that assumption.", "range_across_methods_1e-10_m3_C": 1.06, "as_percent_of_their_mean_size": 24.0}, "from_that_mean": {"r²SCAN": {"sign": "as of holes", "Hall_density_1e22_per_cm3": 1.39, "Hall_density_per_atom": 0.211, "Hall_mobility_for_each_nm_of_path_cm2_V_s": 1.42}, "PBEsol": {"sign": "as of holes", "Hall_density_1e22_per_cm3": 1.39, "Hall_density_per_atom": 0.211, "Hall_mobility_for_each_nm_of_path_cm2_V_s": 1.45}, "LAK": {"sign": "as of holes", "Hall_density_1e22_per_cm3": 1.4, "Hall_density_per_atom": 0.212, "Hall_mobility_for_each_nm_of_path_cm2_V_s": 1.42}, "HSE06": {"sign": "as of holes", "Hall_density_1e22_per_cm3": 1.31, "Hall_density_per_atom": 0.198, "Hall_mobility_for_each_nm_of_path_cm2_V_s": 1.5}, "r²SCAN with spin–orbit coupling": {"sign": "as of holes", "Hall_density_1e22_per_cm3": 1.68, "Hall_density_per_atom": 0.255, "Hall_mobility_for_each_nm_of_path_cm2_V_s": 1.06}}, "by_band_in_r²SCAN_for_equal_paths": {"about": "The bands near the Fermi level, upwards in energy, but for those with next to no part. Two that a screw axis sticks together on a face of the zone count as one.", "bands": [{"percent_of_the_conductivity": 0.0, "part_of_the_mean_Hall_coefficient_1e-10_m3_C": 0.031}, {"percent_of_the_conductivity": 1.3, "part_of_the_mean_Hall_coefficient_1e-10_m3_C": 1.22}, {"percent_of_the_conductivity": 45.8, "part_of_the_mean_Hall_coefficient_1e-10_m3_C": 4.56}, {"percent_of_the_conductivity": 52.8, "part_of_the_mean_Hall_coefficient_1e-10_m3_C": -1.33}]}, "magnetoresistance": {"about": "The rise of the resistivity in a field, in % and to no finer than 0.001, for equal paths. It depends only on the field times the path. A mean is over fields and currents along x, y and z. These values have no lab check.", "transverse_mean": {"r²SCAN": {"100 T nm": 2.2, "1000 T nm": 48.0}, "PBEsol": {"100 T nm": 2.3, "1000 T nm": 49.0}, "LAK": {"100 T nm": 2.2, "1000 T nm": 48.0}, "HSE06": {"100 T nm": 2.2, "1000 T nm": 48.0}, "r²SCAN with spin–orbit coupling": {"100 T nm": 1.9, "1000 T nm": 46.0}}, "longitudinal_mean": {"r²SCAN": {"100 T nm": 1.0, "1000 T nm": 21.0}, "PBEsol": {"100 T nm": 1.1, "1000 T nm": 22.0}, "LAK": {"100 T nm": 1.0, "1000 T nm": 21.0}, "HSE06": {"100 T nm": 1.0, "1000 T nm": 21.0}, "r²SCAN with spin–orbit coupling": {"100 T nm": 0.79, "1000 T nm": 20.0}}, "in_r²SCAN_at_100_T_nm": {"field along x": {"current along x": 0.77, "current along y": 1.1, "current along z": 4.1}, "field along y": {"current along x": 1.1, "current along y": 0.8, "current along z": 4.1}, "field along z": {"current along x": 1.5, "current along y": 1.5, "current along z": 1.5}}}, "Fermi_surface": {"r²SCAN": {"rho_lambda_1e-16_ohm_m2": {"along a": 26.7, "along c": 49.0, "mean": 31.5}, "mean_speed_1e5_m_s": 4.1, "ballistic_conductance_1e15_S_m2": {"(0001)": 0.185, "(10-10)": 0.263, "(11-20)": 0.266, "(10-11)": 0.255}}, "PBEsol": {"rho_lambda_1e-16_ohm_m2": {"along a": 26.2, "along c": 49.2, "mean": 31.0}, "mean_speed_1e5_m_s": 3.98, "ballistic_conductance_1e15_S_m2": {"(0001)": 0.186, "(10-10)": 0.268, "(11-20)": 0.271, "(10-11)": 0.26}}, "LAK": {"rho_lambda_1e-16_ohm_m2": {"along a": 26.8, "along c": 49.3, "mean": 31.6}, "mean_speed_1e5_m_s": 4.09, "ballistic_conductance_1e15_S_m2": {"(0001)": 0.184, "(10-10)": 0.262, "(11-20)": 0.266, "(10-11)": 0.254}}, "HSE06": {"rho_lambda_1e-16_ohm_m2": {"along a": 26.9, "along c": 49.7, "mean": 31.8}, "mean_speed_1e5_m_s": 4.61, "ballistic_conductance_1e15_S_m2": {"(0001)": 0.183, "(10-10)": 0.26, "(11-20)": 0.265, "(10-11)": 0.252}}, "r²SCAN with spin–orbit coupling": {"rho_lambda_1e-16_ohm_m2": {"along a": 29.5, "along c": 56.7, "mean": 35.1}, "mean_speed_1e5_m_s": 3.75, "ballistic_conductance_1e15_S_m2": {"(0001)": 0.162, "(10-10)": 0.237, "(11-20)": 0.24, "(10-11)": 0.228}}}, "at_0_K": {"Hall_coefficient_1e-10_m3_C": {"r²SCAN": {"equal_mean_free_paths": {"field along a": -0.283, "field along c": 5.13, "mean": 1.52}, "equal_relaxation_times": {"field along a": 3.42, "field along c": 7.38, "mean": 4.74}}}, "largest_change_of_a_component_with_finer_meshes_and_sheets_in_r²SCAN": {"equal_mean_free_paths": {"1e-10_m3_C": 0.019, "percent_of_the_largest_component": 0.4}, "equal_relaxation_times": {"1e-10_m3_C": 0.004, "percent_of_the_largest_component": 0.1}}}, "copper_calculated_likewise": {"Hall_coefficient_at_295_K_1e-10_m3_C": {"with_the_phonons'_scattering": {"r²SCAN": -0.399, "PBEsol": -0.389, "RPBE": -0.477}, "equal_mean_free_paths": {"r²SCAN": -0.357, "PBEsol": -0.358, "LAK": -0.35, "HSE06": -0.375}, "equal_relaxation_times": {"r²SCAN": -0.452, "PBEsol": -0.453, "LAK": -0.444, "HSE06": -0.472}}, "transverse_magnetoresistance_at_100_T_nm_percent": {"r²SCAN": 0.027, "PBEsol": 0.027, "LAK": 0.027, "HSE06": 0.028}}, "structure_in_r²SCAN": {"conventional_cell": {"lengths_A": [7.6029, 7.6029, 19.9974], "angles_deg": [90.0, 90.0, 120.0]}, "primitive_vectors_A": [[3.8015, 2.1948, 6.6658], [-3.8015, 2.1948, 6.6658], [0.0, -4.3896, 6.6658]], "fractional_sites": [["Ca", 0.0, 0.0, 0.0], ["Ca", 0.5, 0.5, 0.5], ["Ir", 0.5706, 0.9294, 0.25], ["Ir", 0.25, 0.5706, 0.9294], ["Ir", 0.9294, 0.25, 0.5706], ["Ir", 0.4294, 0.0706, 0.75], ["Ir", 0.75, 0.4294, 0.0706], ["Ir", 0.0706, 0.75, 0.4294], ["Si", 0.25, 0.25, 0.25], ["Si", 0.75, 0.75, 0.75], ["Si", 0.1501, 0.3257, 0.9358], ["Si", 0.9358, 0.1501, 0.3257], ["Si", 0.3257, 0.9358, 0.1501], ["Si", 0.5642, 0.1743, 0.3499], ["Si", 0.1743, 0.3499, 0.5642], ["Si", 0.3499, 0.5642, 0.1743], ["Si", 0.8499, 0.6743, 0.0642], ["Si", 0.0642, 0.8499, 0.6743], ["Si", 0.6743, 0.0642, 0.8499], ["Si", 0.4358, 0.8257, 0.6501], ["Si", 0.8257, 0.6501, 0.4358], ["Si", 0.6501, 0.4358, 0.8257]]}, "notes_on_the_results": {"doubts": ["In HSE06 the program warned of a possible lower state, with a gap or unpaired spins, though true metals can get that warning too. None was searched for."]}, "run_times": ["r²SCAN relaxation of the crystal, with a search for lower electronic states, in our DFT code (22 atoms): 361 s on 32 vCPUs (Intel Xeon).", "r²SCAN Fermi sheets at 295 K, with their orbits in a magnetic field, in our DFT code, in which at least one calculation stopped for want of memory: 230 s on 16 vCPUs (AMD EPYC).", "r²SCAN Fermi sheets at 295 K, with their orbits in a magnetic field, in our DFT code (22 atoms): 115 s on 16 vCPUs (Intel Xeon).", "r²SCAN Fermi sheets at 0 K, with their orbits in a magnetic field, in our DFT code, 2 runs (22 atoms): 180 to 293 s each on 16 vCPUs (Intel Xeon).", "PBEsol Fermi sheets at 295 K, with their orbits in a magnetic field, in our DFT code, in which at least one calculation stopped for want of memory: 595 s on 16 vCPUs (Intel Xeon).", "PBEsol Fermi sheets at 295 K, with their orbits in a magnetic field, in our DFT code (22 atoms): 72 s on 16 vCPUs (AMD EPYC 9755).", "LAK Fermi sheets at 295 K, with their orbits in a magnetic field, in our DFT code, in which at least one calculation stopped for want of memory: 361 s on 16 vCPUs (AMD EPYC).", "LAK Fermi sheets at 295 K, with their orbits in a magnetic field, in our DFT code (22 atoms): 65 s on 16 vCPUs (Intel Xeon).", "HSE06 Fermi sheets at 295 K, with their orbits in a magnetic field, in our DFT code, in which at least one calculation stopped for want of memory: 269 s on 16 vCPUs (Intel Xeon).", "HSE06 Fermi sheets at 295 K, with their orbits in a magnetic field, in our DFT code (22 atoms): 60 s on 16 vCPUs (AMD EPYC).", "r²SCAN with spin–orbit coupling Fermi sheets at 295 K, with their orbits in a magnetic field, in our DFT code, in which at least one calculation stopped for want of memory: 409 s on 16 vCPUs (AMD EPYC).", "r²SCAN with spin–orbit coupling Fermi sheets at 295 K, with their orbits in a magnetic field, in our DFT code (22 atoms): 213 s on 16 vCPUs (Intel Xeon).", "r²SCAN Fermi sheets at 295 K, for the sum over their triangles, in our DFT code (22 atoms): 573 s on 16 vCPUs (Intel Xeon).", "PBEsol Fermi sheets at 295 K, for the sum over their triangles, in our DFT code (22 atoms): 59 s on 16 vCPUs (AMD EPYC).", "LAK Fermi sheets at 295 K, for the sum over their triangles, in our DFT code (22 atoms): 619 s on 16 vCPUs (Intel Xeon).", "HSE06 Fermi sheets at 295 K, for the sum over their triangles, in our DFT code (22 atoms): 275 s on 16 vCPUs (Intel Xeon).", "r²SCAN with spin–orbit coupling Fermi sheets at 295 K, for the sum over their triangles, in our DFT code, 2 runs (22 atoms): 178 to 688 s each on 16 vCPUs (AMD EPYC)."]}